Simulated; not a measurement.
{"formula": "Y5Zr4Co4", "space_group": "I4/m", "property": "orbital make-up of the electronic states", "method": {"name": "r²SCAN, with Löwdin's projections of the states", "program": "our DFT code", "known_error": "In our tests on 61 crystals, our DFT code and VASP agreed within 0.05 eV on a centre and 1 point on a share nine times in ten, but another choice of orbitals often changes a share by 10 to 60% of itself, and typically moves a centre by 0.1 eV, or by 0.3 for an early metal's d and 0.7 for a metal's p."}, "notes": ["Our DFT code projects the states on free atoms' orbitals, made orthogonal by Löwdin's method, and our own script averages over energy, so counts and shares are approximate.", "A shell's centre is the mean energy of the middle 80% of its filled states, over all its element's atoms, and its marks are the means around their 10% and 90% points. Its count includes its share of the bonds, so a formally empty shell has one too.", "Energies are from the Fermi level, and states are counted down to −12 eV, or −17 for Y 4d and Zr 4d. A shell may have gaps between its marks, so its centre is a mean and needn't be a level. Weight in a distant band can pull a mark far out, and the centre too.", "Densities of states are of both spins, and are converged to about 5%, except beside narrow peaks and in dips. Those at the Fermi level are averaged over about 0.1 eV, so beside a steep edge they take in its tail.", "The rest of the states lies in shells that aren't named, such as most elements' outer s, or in no orbital, as between the atoms. Most metals' empty p shells aren't projected on, so their neighbours' counts and shares take in part of that weight.", "The d shell of Y is wide enough to take in part of the neighbours' states, so its weight in the filled states and at the Fermi level can be too high.", "The remaining notes are on the crystal's structure and ground state.", "r²SCAN puts the magnetic metals Cr, Fe and Co too low in energy beside many of their compounds, so one that has been made can seem unstable, most of all where that element is among its competing phases.", "r²SCAN can give a metal moments that are too large, or that the real one lacks, and can choose the wrong order."], "structure": {"cell": {"a": 12.932, "c": 3.481}, "sites": [["Y", "2a", 0, 0, 0], ["Y", "8h", 0.2974, 0.3649, 0], ["Zr", "8h", 0.1311, 0.5648, 0], ["Co", "8h", 0.0417, 0.2209, 0]], "relaxed_in": "r²SCAN", "starting_structure": "a calculated one from the Alexandria database"}, "values": {"filled_shells": {"Y 4d": {"electrons_per_atom": 2.1, "centre_eV": -1.62, "lower_mark_eV": -3.2, "upper_mark_eV": -0.3}, "Zr 4d": {"electrons_per_atom": 3.1, "centre_eV": -1.45, "lower_mark_eV": -2.9, "upper_mark_eV": -0.3}, "Co 3d": {"electrons_per_atom": 7.8, "centre_eV": -2.1, "lower_mark_eV": -3.1, "upper_mark_eV": -1.1}}, "states_at_the_fermi_level_per_eV_per_atom": 0.64, "mean_states_per_eV_per_atom_in_ranges_from_the_fermi_level": {"−1.5 to 0 eV": 1.16, "−0.3 to 0 eV": 0.81, "0 to 0.3 eV": 0.69, "0 to 1.5 eV": 1.05}, "shares_at_the_fermi_level_percent": {"Zr 4d": 39, "Y 4d": 30, "Co 3d": 15, "the rest": 15}, "states_at_the_fermi_level_per_eV_per_atom_of_its_element": {"Y 4d": 0.5, "Zr 4d": 0.81, "Co 3d": 0.31}}, "ground_state": {"method": "r²SCAN", "program": "our DFT code", "energy_above_hull_meV_per_atom": 154, "magnetic_order": "ferromagnetic"}, "notes_on_the_results": {"notes": ["Within 1.5 eV of the Fermi level the density of states, per eV and atom and averaged over about 0.1 eV, is highest (2.12) at the lower end of that range. Within 1.5 eV of the Fermi level it is lowest (0.62) at +0.05 eV."]}, "run_times": {"this_property": ["Our DFT code, r²SCAN single point with density of states (13 atoms, 11×11×11 k-mesh, 20×20×20 k-mesh for the density of states, spin-polarised): 6.4 min on 16 vCPUs (AMD EPYC)."]}}